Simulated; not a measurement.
{"formula": "YZnSn2", "space_group": "P4/nmm", "property": "surface energy and work function", "of": {"face": "(1 0 0)", "termination": "YZnSn2, with YZnSn2 at 2.17 Å beneath it as cut"}, "method": {"name": "r²SCAN on a slab", "program": "dft"}, "notes": ["The slab is bare and stoichiometric. A learned potential (PET-OMat) chose its cut and starting positions, from which r²SCAN relaxed it.", "The values leave out spin–orbit coupling.", "The remaining notes are on the crystal's structure and ground state.", "r²SCAN puts grey tin, the reference for Sn, about 0.1 eV per atom too far below white tin, the metal (against the real difference in Mehl et al., arXiv:2010.07168). So a metal's formation energy can be about 0.1 eV too high for each Sn atom, as our fit to measured intermetallics also finds, with a wide scatter. That changes its energy above the hull only where elemental Sn is a competing phase."], "caution": "Some of these results are doubtful; see the notes after them.", "structure": {"origin_choice": 2, "cell": {"a": 4.334, "c": 9.9}, "sites": [["Y", "2c", 0.25, 0.25, 0.2497], ["Zn", "2a", 0.75, 0.25, 0], ["Sn", "2b", 0.75, 0.25, 0.5], ["Sn", "2c", 0.25, 0.25, 0.8224]], "relaxed_in": "r²SCAN", "starting_structure": "a calculated one from the Materials Project", "slab": {"atoms": 24, "thickness_A": 13.0, "surface_cell": {"a": 4.33, "b": 9.9, "gamma": 90.0}}}, "values": {"surface_energy_J_per_m2": null, "work_function_eV": null}, "ground_state": {"method": "r²SCAN", "program": "dft", "energy_above_hull_meV_per_atom": 32, "magnetic_order": "none"}, "notes_on_the_results": {"notes": ["More than 3.5 Å below the face, neighbouring atoms move 0.5 Å against each other as the slab relaxes, so it may no longer be a piece of this crystal. So its figures are unreliable, and none is given as a value.", "The cut breaks 14.0 Y–Sn (3.15 to 3.29 Å), 4.7 Sn–Sn (3.06 Å), 4.7 Y–Zn (3.29 Å), 4.7 Zn–Sn (2.79 Å) and 4.7 Zn–Zn (3.06 Å) bonds per nm², for the two new faces together."], "on_the_method": {"known_error": "None applies, since it gives no value."}}, "run_times": {"this_property": ["The learned potential PET-OMat, first guess at the structure, which DFT may not use (8 atoms): 16 s on 4 vCPUs (AMD EPYC).", "The learned potential PET-OMat, screening and relaxations of candidate slabs, 3 runs (at most 112 atoms): from 26 s (1 face) to 3.1 min (12 faces) on 16 vCPUs, summing to 4.1 min.", "r²SCAN relaxation in a fixed cell, 4 runs (cell with vacuum): from 24 s (16 atoms, 81 k-points, 4 steps) to 4.8 min (32 atoms, 45 k-points, 21 steps) on 16 vCPUs (Intel Xeon), summing to 7.2 min.", "r²SCAN single point, 5 runs: from 30 s (16 atoms, 637 k-points) to 48 s (32 atoms, 45 k-points, cell with vacuum) on 16 vCPUs (Intel Xeon), summing to 3.1 min.", "r²SCAN single point, 3 runs (8 atoms): from 39 s (1,183 k-points) to 2.8 min (1,125 k-points) on 4 vCPUs (Intel Xeon), summing to 4.5 min.", "Together these used 4.2 vCPU-hours.", "These runs were for 4 cuts of its faces together."]}}